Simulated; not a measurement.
{"formula": "Na3GaRh2O6", "space_group": "C2/m", "property": "relaxed structure and formation energy", "method": {"name": "r²SCAN", "program": "dft", "known_error": "On oxides and halides in our tests, it missed measured formation enthalpies by 0.07 eV per atom and volumes by 1% on average. Its competing phases and elements may have used any of our builds. Put on one zero, their energies agreed within 0.13 meV per atom in nine of ten, but about one magnetic run in fifty ended in another state."}, "notes": ["A learned potential took the relaxation's first steps, and DFT finished it. No distortion of lower symmetry was looked for, except any that an order of spins or orbitals brings, so the crystal may be unstable against one.", "The hull is built from a list of measured and predicted phases of these elements, in the same method. Most of those were relaxed by a learned potential and then loosely by DFT, which in a few left the potential's cell as it was.", "In our tests the cohesive energies of 22 transition metals missed by 0.4 eV per atom on average, and a compound carries its elements' errors in proportion.", "A label such as Na1 counts that element's sites, in the structure's order.", "The formation energy is relative to bcc Na, α-Ga, fcc Rh and O₂ molecules.", "Our list of phases has no other structure of this formula, so none was compared.", "In our tests on compounds of Rh, Ir, Pd, Pt or Au with oxygen or a halogen, the gap in r²SCAN was typically 30 to 50% narrower than HSE06's, which may itself be too wide."], "values": {"formation_energy_eV_per_atom": -1.593, "energy_above_hull_meV_per_atom": 0, "cohesive_energy_eV_per_atom": 4.43, "band_gap_eV": 2.17, "gap_is_direct": false, "least_direct_gap_eV": 2.2, "density_g_per_cm3": 5.76, "volume_Å3_per_atom": 10.57, "magnetic_order": "none", "dimensions_of_bonding": 3, "is_polar": false, "nearest_neighbours_Å": {"Ga–O": 2.03, "Rh–O": 2.07, "Na–O": 2.35}, "neighbours": {"Na1": "6 O (4 at 2.35 and 2 at 2.38 Å) [NaO₆ octahedron, angles 80 to 100°]", "Na2": "6 O (2 at 2.35, 2 at 2.36 and 2 at 2.37 Å) [NaO₆ octahedron, angles 79 to 100°]", "Ga": "6 O at 2.03 Å [GaO₆ octahedron, angles 84 to 96°]", "Rh": "6 O at 2.07 Å [RhO₆ octahedron, angles 82 to 97°]", "O1": "1 Ga at 2.03 Å, 2 Rh at 2.07 Å and 3 Na (2 at 2.37 and 1 at 2.38 Å)", "O2": "1 Ga at 2.03 Å, 2 Rh at 2.07 Å and 3 Na (2 at 2.35 and 1 at 2.36 Å)"}, "shortest_distances_of_other_pairs_Å": {"Na–Na": 3.04, "Rh–Rh": 3.07, "Ga–Rh": 3.07, "Na–Rh": 3.13, "Na–Ga": 3.14}, "lowest_mixture_of_other_formulas": [{"formula": "Na4GaRh3O8", "space_group": "R-3m", "share_of_atoms": 0.8, "formation_energy_eV_per_atom": -1.532, "structure_is_from": "Alexandria"}, {"formula": "Na3Ga2RhO6", "space_group": "C2/m", "share_of_atoms": 0.2, "formation_energy_eV_per_atom": -1.826, "structure_is_from": "Alexandria"}], "energy_above_that_mixture_meV_per_atom": -2}, "structure": {"cell": {"a": 5.315, "b": 9.204, "c": 5.481, "beta": 108.83}, "sites": [["Na", "2a", 0, 0, 0], ["Na", "4g", 0, 0.3298, 0], ["Ga", "2d", 0, 0.5, 0.5], ["Rh", "4h", 0, 0.1666, 0.5], ["O", "4i", 0.2395, 0, 0.7006], ["O", "8j", 0.2303, 0.3364, 0.7001]], "relaxed_in": "r²SCAN", "before_relaxation": {"source": "a calculated one from the Alexandria database", "space_group": "C2/m", "cell": {"a": 5.405, "b": 9.359, "c": 5.562, "beta": 108.87}, "sites": [["Na", "2a", 0, 0, 0], ["Na", "4g", 0, 0.3297, 0], ["Ga", "2d", 0, 0.5, 0.5], ["Rh", "4h", 0, 0.1665, 0.5], ["O", "4i", 0.2378, 0, 0.6996], ["O", "8j", 0.2306, 0.3357, 0.6989]]}}, "notes_on_the_results": {"notes": ["Through its 6 O, each Na shares edges with 6 Na, 2 Ga and 4 Rh, and corners with 2 Ga and 4 Rh. Through its 6 O, Ga shares edges with 6 Na and 6 Rh, and corners with 6 Na. Through its 6 O, Rh shares edges with 6 Na, 3 Ga and 3 Rh, and corners with 6 Na.", "The relaxed crystal is itself among the listed phases, one from Alexandria.", "No moments survive from a start with parallel spins.", "The band gap is indirect, from the zone-boundary point k = (0, 1, 0.5) to a point near k = (0.24, 1, 0.32). The least direct gap lies at a point near k = (0.17, 1, 0.33). Here k is in the reciprocal axes of the conventional cell."]}, "run_times": {"relaxation_and_ground_state": ["The learned potential PET-MAD, first guess at the structure, which DFT may not use (12 atoms): 15 s on 4 vCPUs (AMD EPYC).", "r²SCAN single point, 2 runs (12 atoms): 7 s (84 k-points, spin-polarised) and 9 s (288 k-points) on 4 vCPUs (AMD EPYC).", "r²SCAN relaxation (12 atoms, 84 k-points, 6 steps): 8 s on 4 vCPUs (AMD EPYC).", "r²SCAN single point with band energies (12 atoms, 84 k-points, bands at 151 k-points): 9 s on 16 vCPUs (Intel Xeon).", "r²SCAN single point with band energies (12 atoms, 84 k-points, bands at 47 k-points): 7 s on 4 vCPUs (AMD EPYC).", "Together these used 5.5 vCPU-minutes."]}}